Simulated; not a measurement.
{"material": "amorphous SiO₂/largely crystalline HfO₂ with an oxide layer of 75% Zr and 25% P", "family": "dipole layers between amorphous silica and largely crystalline hafnia", "design": {"dopant": "P", "codopant": "Zr", "share": 75}, "added_cations_1e14_per_cm2": {"P": 1.81, "Zr": 5.44}, "method": "Learned potentials made this structure. NEP89 quenched the two films, and PET-MAD relaxed them, and then, with every mass set to 25 u, melted the middle of the stack at 5000 K, held it at 3200 K for 4.5 ps, cooled it to 1400 K in 9 ps and then to 100 K, and relaxed it. r²SCAN at 500 eV (PAW, Γ point, dipole correction) then relaxed it for up to 12 steps, towards 0.12 eV/Å. Atoms tagged 0 stayed where the potentials put them, and those tagged 2 moved as one body. The undoped stacks' and crystalline oxides' values were calculated beforehand in the DFT code, with the same PAW files. A threshold shift is the vacuum step of a blank, which is the same stack with a layer of HfO₂, less this stack's. In trials with P alone, no chain of bonds joined the silica to the hafnia in 3 of 16 cells. The shift of such a cell is that of two separate faces with the oxide between them, and not of a bonded gate stack.", "check_against_measurements": "This method missed its check: for six elements, differences between mean shifts were 0.32 V off, where 0.25 was allowed and predicting no change gives 0.44. That supports a large change's direction, and not its size. The other quantities are unchecked. No measured shift was compared for P. No measured shift was compared for Zr.", "limits": "There is no silicon channel, gate metal or fixed charge, and the layer was put at the interface by hand. The potentials have no explicit long-range electrostatics. PET-MAD's energies favour large dipoles more than r²SCAN's do, so it probably exaggerates differences between layers. The slab's free faces can set its gap. The melt's height is fixed by an assumed volume for each oxide, which the added thickness mostly repeats.", "note": "This is one small glass. Its step scatters from glass to glass by 0.6 to 1.2 V, depending on the layer, so only the mean of many is a prediction. A state's shares are as the DFT code divides it among the atoms, and another division would give other shares.", "zero_of_the_shifts": "The blank only adds HfO₂ to HfO₂, which should shift nothing, yet its vacuum step lies 0.26 ± 0.05 V from that of the stack with no layer, for an unknown cause. So the zero of these shifts is unsure by about that much, and those from the blank were mostly more negative than the measured ones. This layer's mean shift is negative from the blank and positive from the stack with no layer, so the calculation doesn't show which way it moves a threshold.", "threshold_shift_of_all_cells_V": {"mean": -0.114, "standard_error": 0.075, "cells": 125, "mean_from_the_stack_with_no_layer": 0.138}, "r2SCAN": {"vacuum_step_hafnia_less_silica_eV": -2.534, "slab_gap_eV": 3.544, "highest_filled_state_shares": {"O": 0.96, "Si": 0.03, "Hf": 0.0, "P": 0.0, "Zr": 0.01}, "lowest_empty_state_shares": {"O": 0.48, "Si": 0.0, "Hf": 0.5, "P": 0.0, "Zr": 0.02}, "threshold_shift_V": 1.443, "largest_force_left_eV_per_angstrom": 0.276, "dopants": {"P": {"effective_coordination_number": 3.98, "oxygen_bond_angstrom": 1.533, "share_of_its_oxygens_on_Si": 0.0, "share_of_its_oxygens_on_Hf": 0.62}, "Zr": {"effective_coordination_number": 4.95, "oxygen_bond_angstrom": 2.073, "share_of_its_oxygens_on_Si": 0.2, "share_of_its_oxygens_on_Hf": 0.68}}, "Si_O_Si_bridges": 45, "oxygens_on_one_Si": 6, "O_O_bonds": 0}, "structure_from_the_learned_potentials": {"cell_angstrom": [10.5, 10.5, 30.0], "elements": "O O O Si O O Si Si O O O O O O Si O O Si Si O O O Si O O Si Si Si Si O O O Si Si O O O O O O O O O Si O Si O O O O O O Si Si Si O Si O Si O Si O O Si O Si Si O O O O O O O Hf Hf O O O Hf O O O Hf O Hf Hf O O O O Hf O Hf O O Hf O Hf O Hf O O Hf O Hf O O O O O O Hf O O O O Hf Hf Hf O O O O O Hf O Hf O O O Hf Hf Hf O O Hf O Hf O O O O O O P Zr Zr Zr O O O O O O O O O O Zr O P O O O Zr Zr O O", "tags": "0101010001001100011110011111000000101000011100110011001110000000111100112121111221111222211111112111122221221222211122112221111212112112212211211111111111111111111111111", "positions_angstrom": [[1.491, 1.993, 9.02], [2.367, 4.169, 10.427], [9.067, 2.102, 5.515], [4.548, 9.631, 13.203], [9.126, 8.83, 7.672], [2.75, 5.796, 12.448], [10.117, 4.784, 8.396], [3.852, 3.66, 6.684], [1.049, 8.034, 7.739], [5.258, 8.589, 10.18], [8.272, 7.332, 5.672], [5.706, 0.946, 8.242], [7.255, 2.105, 10.055], [0.344, 10.178, 9.095], [5.2, 6.271, 7.298], [8.322, 10.027, 5.477], [3.523, 3.583, 8.244], [0.556, 1.011, 9.965], [2.116, 4.36, 12.008], [0.532, 4.326, 12.287], [7.582, 8.002, 11.384], [2.605, 4.09, 5.771], [10.39, 8.672, 8.675], [1.099, 0.614, 11.453], [9.484, 6.423, 12.065], [8.463, 2.36, 11.122], [6.512, 9.14, 11.008], [9.763, 4.949, 11.501], [1.323, 4.971, 6.146], [8.034, 4.657, 5.868], [4.728, 7.453, 6.292], [4.507, 6.543, 8.746], [7.152, 0.854, 8.993], [3.943, 8.838, 6.588], [2.887, 7.609, 10.493], [4.949, 4.838, 6.594], [10.177, 4.962, 9.949], [9.481, 3.463, 7.692], [6.614, 1.457, 5.796], [8.233, 0.871, 7.774], [0.058, 4.29, 5.406], [7.316, 10.088, 9.964], [2.715, 3.01, 12.741], [4.025, 7.931, 9.403], [1.112, 4.947, 7.774], [1.286, 8.006, 6.126], [9.746, 1.909, 10.245], [3.694, 1.96, 10.519], [4.82, 10.1, 6.161], [6.773, 6.34, 7.559], [8.496, 3.946, 11.56], [9.943, 7.964, 10.054], [9.26, 3.594, 6.075], [5.319, 1.043, 6.651], [2.777, 2.904, 9.504], [1.558, 8.24, 12.6], [3.708, 1.818, 12.143], [9.29, 6.03, 7.757], [9.034, 8.709, 6.048], [0.013, 8.662, 5.398], [8.076, 6.075, 6.675], [2.578, 8.879, 5.738], [1.52, 6.485, 5.649], [8.101, 0.973, 6.151], [5.918, 9.869, 12.349], [2.823, 7.397, 12.111], [9.199, 7.928, 11.519], [9.66, 9.137, 12.51], [3.565, 8.89, 8.167], [4.25, 2.17, 6.255], [3.39, 0.25, 12.667], [8.5, 1.636, 12.57], [6.917, 5.339, 23.895], [4.092, 8.11, 12.847], [4.205, 5.576, 23.995], [5.212, 2.912, 14.715], [6.718, 6.031, 17.37], [1.104, 3.647, 18.036], [8.523, 8.116, 18.655], [4.322, 1.674, 24.035], [8.229, 0.225, 24.037], [0.912, 1.051, 17.58], [7.512, 3.318, 18.25], [8.828, 7.242, 20.351], [3.261, 1.59, 19.43], [6.987, 7.267, 23.209], [1.423, 3.532, 22.426], [5.284, 7.289, 24.428], [0.003, 3.457, 24.014], [0.244, 7.573, 20.619], [1.478, 10.28, 20.272], [1.241, 1.769, 19.52], [9.983, 8.862, 16.463], [1.332, 7.892, 16.208], [8.301, 1.34, 21.665], [4.533, 5.344, 19.447], [9.58, 9.047, 23.83], [2.566, 6.562, 20.822], [6.638, 5.065, 19.015], [9.692, 2.389, 19.476], [9.686, 0.339, 16.651], [8.046, 8.025, 24.602], [8.332, 6.15, 22.064], [9.195, 5.076, 23.589], [5.712, 1.923, 22.602], [4.654, 6.895, 20.663], [2.736, 2.083, 22.953], [4.916, 5.364, 22.18], [1.566, 6.66, 18.244], [2.351, 4.989, 23.432], [3.0, 10.466, 24.194], [8.504, 8.98, 22.12], [6.407, 3.845, 22.447], [9.737, 4.3, 14.541], [3.569, 9.881, 21.856], [1.897, 3.654, 20.442], [10.278, 6.736, 24.075], [4.195, 8.903, 23.664], [9.474, 3.948, 18.115], [7.746, 1.813, 19.732], [4.652, 3.624, 24.51], [5.513, 10.484, 24.155], [8.04, 3.264, 23.493], [4.382, 4.729, 14.968], [6.846, 8.795, 16.226], [2.472, 5.022, 18.999], [6.804, 3.543, 20.585], [9.407, 1.768, 23.372], [2.221, 9.104, 17.634], [0.228, 0.319, 23.982], [3.888, 8.454, 19.691], [6.544, 0.127, 16.749], [6.849, 0.084, 22.529], [1.821, 8.271, 19.526], [6.214, 0.478, 20.378], [2.898, 7.317, 23.89], [1.709, 0.187, 22.461], [4.651, 9.859, 14.809], [1.315, 6.794, 22.683], [5.82, 8.738, 22.262], [0.474, 1.756, 21.787], [0.132, 5.115, 22.088], [0.857, 8.763, 22.798], [8.065, 0.532, 18.072], [8.721, 5.412, 19.362], [3.2, 5.18, 15.824], [0.849, 9.994, 13.088], [1.157, 2.663, 16.033], [8.71, 2.399, 14.404], [8.061, 0.72, 15.442], [6.591, 6.764, 20.278], [0.136, 1.13, 14.804], [8.402, 6.495, 14.922], [0.394, 6.566, 14.917], [3.478, 4.695, 17.263], [2.847, 1.729, 15.646], [4.798, 10.241, 17.85], [5.36, 1.587, 16.127], [1.899, 9.435, 15.052], [3.356, 10.431, 16.265], [5.09, 2.144, 12.909], [9.667, 5.692, 15.175], [7.058, 3.37, 14.688], [9.638, 5.523, 16.759], [2.99, 6.683, 15.767], [8.021, 7.416, 16.828], [4.318, 0.015, 19.86], [9.582, 2.63, 16.531], [1.945, 4.408, 15.35]]}, "structure_after_r2SCAN": {"cell_angstrom": [10.5, 10.5, 30.0], "elements": "O O O Si O O Si Si O O O O O O Si O O Si Si O O O Si O O Si Si Si Si O O O Si Si O O O O O O O O O Si O Si O O O O O O Si Si Si O Si O Si O Si O O Si O Si Si O O O O O O O Hf Hf O O O Hf O O O Hf O Hf Hf O O O O Hf O Hf O O Hf O Hf O Hf O O Hf O Hf O O O O O O Hf O O O O Hf Hf Hf O O O O O Hf O Hf O O O Hf Hf Hf O O Hf O Hf O O O O O O P Zr Zr Zr O O O O O O O O O O Zr O P O O O Zr Zr O O", "tags": "0101010001001100011110011111000000101000011100110011001110000000111100112121111221111222211111112111122221221222211122112221111212112112212211211111111111111111111111111", "positions_angstrom": [[1.491, 1.993, 9.02], [2.4, 4.139, 10.401], [9.067, 2.102, 5.515], [4.551, 9.591, 13.182], [9.126, 8.83, 7.672], [2.892, 5.717, 12.416], [10.117, 4.784, 8.396], [3.852, 3.66, 6.684], [1.049, 8.034, 7.739], [5.284, 8.6, 10.144], [8.272, 7.332, 5.672], [5.706, 0.946, 8.242], [7.237, 2.175, 9.963], [0.333, 10.178, 9.061], [5.2, 6.271, 7.298], [8.322, 10.027, 5.477], [3.523, 3.583, 8.244], [0.548, 1.008, 9.917], [2.176, 4.323, 11.978], [0.602, 4.391, 12.264], [7.59, 7.984, 11.343], [2.605, 4.09, 5.771], [10.39, 8.672, 8.675], [1.123, 0.604, 11.38], [9.433, 6.368, 12.026], [8.441, 2.31, 11.035], [6.529, 9.133, 10.99], [9.781, 4.9, 11.506], [1.323, 4.971, 6.146], [8.034, 4.657, 5.868], [4.728, 7.453, 6.292], [4.507, 6.543, 8.746], [7.152, 0.854, 8.993], [3.943, 8.838, 6.588], [2.919, 7.627, 10.52], [4.949, 4.838, 6.594], [10.12, 4.885, 9.951], [9.481, 3.463, 7.692], [6.614, 1.457, 5.796], [8.233, 0.871, 7.774], [0.058, 4.29, 5.406], [7.338, 10.12, 9.99], [2.674, 2.908, 12.674], [4.034, 7.934, 9.399], [1.112, 4.947, 7.774], [1.286, 8.006, 6.126], [9.742, 1.903, 10.187], [3.709, 1.9, 10.479], [4.82, 10.1, 6.161], [6.773, 6.34, 7.559], [8.586, 3.813, 11.688], [9.978, 7.92, 10.037], [9.26, 3.594, 6.075], [5.319, 1.043, 6.651], [2.795, 2.872, 9.485], [1.564, 8.055, 12.682], [3.676, 1.722, 12.096], [9.29, 6.03, 7.757], [9.034, 8.709, 6.048], [0.013, 8.662, 5.398], [8.076, 6.075, 6.675], [2.578, 8.879, 5.738], [1.52, 6.485, 5.649], [8.101, 0.973, 6.151], [5.924, 9.833, 12.336], [2.873, 7.328, 12.126], [9.204, 7.879, 11.477], [9.706, 9.082, 12.447], [3.565, 8.89, 8.167], [4.25, 2.17, 6.255], [3.348, 0.139, 12.599], [8.326, 1.385, 12.344], [6.85, 4.786, 23.535], [4.122, 8.056, 12.884], [4.138, 5.023, 23.635], [5.193, 2.736, 14.716], [6.666, 5.595, 17.058], [1.059, 3.228, 17.701], [8.47, 7.659, 18.33], [4.255, 1.12, 23.674], [8.162, -0.329, 23.677], [0.899, 0.624, 17.122], [7.508, 2.869, 17.939], [8.742, 6.775, 20.016], [3.135, 0.836, 18.495], [6.92, 6.713, 22.848], [1.356, 2.979, 22.066], [5.217, 6.736, 24.068], [-0.064, 2.903, 23.654], [0.175, 7.044, 20.316], [1.453, 9.843, 19.957], [1.17, 1.26, 19.12], [9.916, 8.539, 16.122], [1.311, 7.708, 15.839], [8.22, 0.785, 21.285], [4.505, 4.821, 19.138], [9.513, 8.493, 23.47], [2.519, 6.017, 20.507], [6.593, 4.58, 18.667], [9.658, 1.802, 19.085], [9.508, -0.008, 16.358], [7.979, 7.471, 24.241], [8.265, 5.596, 21.704], [9.128, 4.522, 23.229], [5.646, 1.369, 22.241], [4.617, 6.365, 20.34], [2.669, 1.529, 22.593], [4.849, 4.81, 21.82], [1.531, 6.175, 17.986], [2.284, 4.435, 23.072], [2.933, 9.912, 23.834], [8.438, 8.426, 21.76], [6.34, 3.291, 22.087], [9.871, 3.882, 14.414], [3.489, 9.294, 21.485], [1.962, 2.989, 20.071], [10.212, 6.182, 23.714], [4.128, 8.35, 23.304], [9.439, 3.496, 17.841], [7.662, 1.288, 19.34], [4.586, 3.07, 24.149], [5.446, 9.93, 23.795], [7.973, 2.71, 23.133], [4.399, 4.583, 14.706], [6.823, 8.355, 15.783], [2.435, 4.541, 18.669], [6.708, 3.006, 20.228], [9.34, 1.215, 23.011], [2.058, 8.705, 17.473], [0.161, -0.235, 23.622], [3.856, 7.897, 19.318], [6.314, -0.281, 16.165], [6.782, -0.47, 22.169], [1.756, 7.731, 19.25], [6.098, -0.039, 20.01], [2.832, 6.763, 23.53], [1.642, -0.367, 22.101], [4.713, 9.919, 14.769], [1.248, 6.24, 22.323], [5.753, 8.184, 21.901], [0.377, 1.228, 21.468], [0.078, 4.55, 21.704], [0.79, 8.209, 22.437], [7.898, 0.065, 17.664], [8.667, 4.929, 19.084], [3.18, 4.971, 15.539], [0.911, 9.933, 12.966], [1.078, 2.425, 15.6], [8.612, 2.125, 14.145], [7.982, 0.37, 15.059], [6.541, 6.279, 19.956], [0.108, 0.91, 14.419], [8.412, 6.002, 14.657], [0.372, 6.23, 14.746], [3.454, 4.398, 16.953], [2.844, 1.607, 15.426], [4.805, 9.673, 17.495], [5.43, 1.54, 16.243], [1.928, 9.366, 14.969], [3.076, 10.386, 16.432], [5.049, 1.994, 12.898], [9.703, 5.296, 15.002], [7.046, 3.157, 14.56], [9.618, 5.121, 16.565], [2.969, 6.472, 15.547], [7.944, 7.014, 16.482], [4.268, -0.577, 19.42], [9.516, 2.204, 16.257], [1.942, 4.206, 15.048]]}, "run_times": ["melt and quench of 2 cells with the learned potential PET-MAD, 64 runs (169 atoms): 2,249 to 5,240 s each on 4 vCPUs (AMD EPYC, Intel Xeon).", "r²SCAN relaxation, 126 runs (169 atoms): 118 to 813 s each on 16 vCPUs (AMD EPYC, Intel Xeon).", "HSE06 single point, 3 runs (169 atoms): 500 to 731 s each on 16 vCPUs (AMD EPYC)."]}